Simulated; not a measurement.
{"formula": "Zn3BeS4", "space_group": "P-43m", "property": "relaxed structure and formation energy", "method": {"name": "r²SCAN", "program": "dft", "known_error": "On compounds other than oxides and halides in our tests, it missed measured formation enthalpies by 0.06 eV per atom and volumes by 1.6% on average. Its competing phases and elements may have used any of our builds. Put on one zero, their energies agreed within 0.13 meV per atom in nine of ten, but about one magnetic run in fifty ended in another state."}, "notes": ["A learned potential took the relaxation's first steps, and DFT finished it. No distortion of lower symmetry was looked for, except any that an order of spins or orbitals brings, so the crystal may be unstable against one.", "The hull is built from a list of measured and predicted phases of these elements, in the same method. Most of those were relaxed by a learned potential and then loosely by DFT, which in a few left the potential's cell as it was.", "The formation energy is relative to hcp Zn, hcp Be and orthorhombic S₈.", "The gap in r²SCAN is typically 20 to 30% too narrow, by our tests."], "structure": {"cell": {"a": 5.26}, "sites": [["Zn", "3c", 0, 0.5, 0.5], ["Be", "1a", 0, 0, 0], ["S", "4e", 0.2356, 0.2356, 0.2356]], "relaxed_in": "r²SCAN", "before_relaxation": {"source": "a calculated one from the Alexandria database", "space_group": "P-43m", "cell": {"a": 5.3}, "sites": [["Zn", "3c", 0, 0.5, 0.5], ["Be", "1a", 0, 0, 0], ["S", "4e", 0.2342, 0.2342, 0.2342]]}}, "values": {"formation_energy_eV_per_atom": -1.022, "energy_above_hull_meV_per_atom": 20, "cohesive_energy_eV_per_atom": 3.53, "band_gap_eV": 3.39, "gap_is_direct": true, "least_direct_gap_eV": 3.39, "density_g_per_cm3": 3.8, "volume_Å3_per_atom": 18.19, "magnetic_order": "none", "dimensions_of_bonding": 3, "is_polar": false, "nearest_neighbours_Å": {"Be–S": 2.15, "Zn–S": 2.32}, "neighbours": {"Zn": "4 S at 2.32 Å [ZnS₄ tetrahedron, angles 107 to 116°]", "Be": "4 S at 2.15 Å [BeS₄ tetrahedron]", "S": "1 Be at 2.15 Å and 3 Zn at 2.32 Å"}, "shortest_distances_of_other_pairs_Å": {"Zn–Zn": 3.72, "Zn–Be": 3.72}, "lowest_mixture_of_other_formulas": [{"formula": "ZnS", "space_group": "F-43m", "share_of_atoms": 0.75, "formation_energy_eV_per_atom": -0.982, "structure_is_from": "the Materials Project"}, {"formula": "BeS", "space_group": "F-43m", "share_of_atoms": 0.25, "formation_energy_eV_per_atom": -1.222, "structure_is_from": "the Materials Project"}], "energy_above_that_mixture_meV_per_atom": 20}, "notes_on_the_results": {"notes": ["Through its 4 S, Zn shares corners with 8 Zn (Zn–S–Zn 106°) and 4 Be. Through its 4 S, Be shares corners with 12 Zn.", "Another structure of this formula, one from the Materials Project in space group R3m, lies 17 meV per atom above the crystal.", "No moments survive from a start with parallel spins.", "The band gap is direct, at Γ."]}, "run_times": {"relaxation_and_ground_state": ["The learned potential PET-MAD, first guess at the structure, which DFT may not use (8 atoms): 11 s on 4 vCPUs (AMD EPYC).", "r²SCAN single point, 2 runs (8 atoms): 8 s (54 k-points, spin-polarised) and 8 s (256 k-points) on 4 vCPUs (AMD EPYC).", "r²SCAN relaxation (8 atoms, 54 k-points, 4 steps): 8 s on 4 vCPUs (AMD EPYC).", "r²SCAN single point with band energies, 2 runs (8 atoms, 54 k-points): 5 s (bands at 2 k-points) and 11 s (bands at 36 k-points) on 4 vCPUs (AMD EPYC).", "Together these used 3.4 vCPU-minutes."]}}